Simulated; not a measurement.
{"formula": "Na2CeSc2Se6", "space_group": "C2/m", "property": "electric field gradients and quadrupole couplings", "method": {"name": "r²SCAN+rVV10", "program": "dft", "known_error": "In our tests on 74 crystals, 83 quadrupole couplings of various elements lay typically 10% from the measured ones, and within 25% four times in five, though small ones can be far off."}, "notes": ["The gradients are for atoms at rest. Vzz is the tensor's principal value of largest size. A coupling is the size of eQVzz/h, for the isotope's tabulated quadrupole moment Q (Stone, IAEA, INDC(NDS)-0833, 2021). A site's number counts its element's sites in the structure's order.", "Spin–orbit coupling is left out, which can move the gradients at and beside Ce. In our tests it moved some heavy elements' by next to nothing, and Bi's in Bi₂Se₃ by over half.", "The remaining notes are on the crystal's structure and ground state.", "r²SCAN leaves the 4f electron of trivalent Ce at the Fermi level, which can make an insulator a metal. A partly filled 4f shell has several states in r²SCAN, and a calculation can end in one that is up to 0.1 eV per atom above the lowest."], "caution": "Some of these results are doubtful; see the notes after them.", "values": {"sites": {"Na": {"Vzz_1e21_V_per_m2": -0.182, "asymmetry": 0.21, "Vzz_axis": "at 45° to its shortest bond (to Se)", "isotope": "23Na", "quadrupole_coupling_size_MHz": 0.458, "highest_NQR_line_MHz": 0.231}, "Ce": {"Vzz_1e21_V_per_m2": 5.01, "asymmetry": 0.18}, "Sc": {"Vzz_1e21_V_per_m2": 0.23, "asymmetry": 0.42, "isotope": "45Sc", "quadrupole_coupling_size_MHz": 1.2, "highest_NQR_line_MHz": 0.253}, "Se1": {"Vzz_1e21_V_per_m2": -3.16, "asymmetry": 0.47}, "Se2": {"Vzz_1e21_V_per_m2": 2.36, "asymmetry": 0.98}}}, "structure": {"cell": {"a": 6.859, "b": 11.978, "c": 7.225, "beta": 108.27}, "sites": [["Na", "4g", 0, 0.1638, 0], ["Ce", "2c", 0, 0, 0.5], ["Sc", "4h", 0, 0.333, 0.5], ["Se", "4i", 0.2732, 0, 0.276], ["Se", "8j", 0.2454, 0.1731, 0.7234]], "relaxed_in": "r²SCAN+rVV10", "starting_structure": "a calculated one from the Alexandria database"}, "ground_state": {"method": "r²SCAN+rVV10", "program": "dft", "energy_above_hull_meV_per_atom": 55, "magnetic_order": "none"}, "notes_on_the_results": {"notes": ["Where the asymmetry is near 1, Vzz's sign and axis say little.", "The remaining notes are on the crystal's structure and ground state.", "At its size, the gap in r²SCAN+rVV10 is typically 20 to 40% too narrow, by our tests, and can be under half the real one.", "Its Ce comes out tetravalent, with no moment, which is doubtful in a compound without N, O, F or Cl: in our tests Ce was trivalent in all 30 such compounds that had a gap and a measured structure, though most of their formulas ask for that. So the real crystal, if it exists, may have moments on Ce, and then a narrower gap or none, whatever the method's usual error."]}, "run_times": {"this_property": ["r²SCAN+rVV10 single point with electric field gradients (11 atoms, 180 k-points): 27 s on 16 vCPUs (Intel Xeon)."]}}